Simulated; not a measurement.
{"step": "Si–H + HCl → Si–Cl + H₂", "site": "a dangling bond on Si, backed by two Si and one O", "place": "0.7 Å into the Si from interface 1, the upper (001) face of Si under HfSiO₄", "stack": "HfSiO₄ on Si(001)", "series": ["a molecule that takes the H off one passivated site (at H108, a dangling bond on Si, backed by two Si and one O) in a stack of HfSiO₄ on Si(001), by the molecule", "the step X–H + HCl → X–Cl + H₂ (X is the site's own atom), at the dangling bonds in a stack of HfSiO₄ on Si(001)"], "model": "The clean cell has 234 atoms and is 10.9 × 10.9 Å in the plane. It repeats 17 Å of Si and 16 Å of amorphous HfSiO₄, with no vacuum. The cell is a periodic stack of 17 Å of Si(001), at its own r²SCAN lattice in the plane, and 16 Å of amorphous HfSiO₄, of about 5.5 g/cm³. The channel's two faces have 24 Si–O and 4 Si–H bonds, and 2 Si–Si between their own atoms. The film has just enough oxygen to close every shell. The learned potentials NEP89 and PET-MAD melted the film and cooled it over about 160 ps, with restraints that kept the faces' chosen bonds, the layers and a small dipole, and kept it from crystallising. It was chosen from several such quenches for a clean gap and a weak field in the channel, in r²SCAN. r²SCAN made and undid 24 defects in it, to let it settle, and relaxed its atoms and its period. A real interface has many local structures, and this is only one model.", "method": "Plane-wave PAW DFT in our DFT code, with waves that fade out about a cutoff of 510 eV and end at 561, the one k-point (¼, ¼, ¼) and 0.01 eV of Gaussian smearing. A model of springs sketched routes for this step, with its possible partners and the sides from which they meet. PET-MAD and another learned potential followed those, and proposed 3 routes. The meta-GGA r²SCAN took a single point at each one's top, and relaxed the ends of each, with all atoms free in a fixed lattice. It ran a climbing-image nudged elastic band of five inner images on 1 of them. The screened hybrid HSE06 then relaxed that route's ends and band again. The values in the double range-separated hybrid HISS are single points on HSE06's structures. The values in r²SCAN+rVV10 and the GGA RPBE are single points on r²SCAN's structures. The periodic images of each stage's fitted dipole are removed by this study's own model of layered dielectrics. Every functional's start, top and end were solved with a search for lower electronic states. This is one step at one site of one model, and another mechanism can be lower. The energies have no vibrations, tunnelling or temperature.", "known_errors": "Against 10 measured activation energies of H₂'s reaction with dangling bonds and of the H's loss, with zero-point terms, HSE06 was 0.35 eV off on average (16% of their size). That missed our marks, but beat predicting no change between like cases. The others' mean misses were: HISS 0.36 eV (17%), r²SCAN 0.39 eV (18%). At the Si and Ge of a channel, its barriers counted from H₂ in the gas were on average 0.33 eV too low (21%), and its energies to free an H atom 0.48 eV too high (18%). Some of the measured barriers count from H₂ dissolved in the oxide, which could move that first error by 0.1 eV (6%) either way. Those are all in Si, SiGe, SiC or SiO₂, and no other material's, passivant's or step's energy was checked. In 162 cases drawn at random, a wider search from another seed found a top over 0.1 eV lower in r²SCAN for 11, by up to 1.05 eV (65% of its barrier). In 124 cases, VASP's r²SCAN barrier on the same structures differed by 0.01 eV on average (0.9%). A site alone was relaxed once from the clean stack's structure, with no search for lower forms. ", "notes": ["In r²SCAN another route's end, with the products placed otherwise, lies 0.11 eV under this one's, so the barrier from there is that much higher.", "The two paths differ in whether O107–Hf172 changes, so some of the functionals' spread may come from that."], "conventions": "The reaction energy is the end's less the start's. Each is this route's own local minimum, with the reactants or the products side by side, and their lowest form can lie well under it. Atoms keep their numbers in the clean stack, but for added ones and the site's own H, which follow those, and z runs across the layers. Each near atom is given in one periodic image, so a bond may cross the cell's edge. An IAO charge is an atom's charge in our DFT code's intrinsic atomic orbitals.", "bonds_in_HSE06": {"broken": ["Si97–H235", "Cl236–H237"], "formed": ["Si97–Cl236", "H235–H237"]}, "barrier_eV": {"HSE06": 0.72, "HISS": 0.83, "r²SCAN": 0.7, "r²SCAN+rVV10": 0.71, "RPBE": 0.58}, "reverse_barrier_eV": {"HSE06": 1.48, "HISS": 1.63, "r²SCAN": 1.5, "r²SCAN+rVV10": 1.5, "RPBE": 1.28}, "reaction_energy_eV": {"HSE06": -0.75, "HISS": -0.8, "r²SCAN": -0.8, "r²SCAN+rVV10": -0.79, "RPBE": -0.7}, "eV over the neutral passivated site alone and HCl in the gas": {"start": {"HSE06": 1.22, "HISS": 1.17, "r²SCAN": 0.99, "r²SCAN+rVV10": 0.66, "RPBE": 1.82}, "top": {"HSE06": 1.94, "HISS": 2.0, "r²SCAN": 1.68, "r²SCAN+rVV10": 1.37, "RPBE": 2.4}, "end": {"HSE06": 0.47, "HISS": 0.37, "r²SCAN": 0.19, "r²SCAN+rVV10": -0.13, "RPBE": 1.12}}, "eV over the neutral passivated site alone and H₂ in the gas": {"start": {"HSE06": 1.53, "HISS": 1.52, "r²SCAN": 1.5, "r²SCAN+rVV10": 1.38, "RPBE": 1.82}, "top": {"HSE06": 2.25, "HISS": 2.35, "r²SCAN": 2.19, "r²SCAN+rVV10": 2.08, "RPBE": 2.4}, "end": {"HSE06": 0.77, "HISS": 0.72, "r²SCAN": 0.7, "r²SCAN+rVV10": 0.59, "RPBE": 1.12}}, "reaction_energy_between_the_separated_parts_eV": {"HSE06": -0.31, "HISS": -0.35, "r²SCAN": -0.51, "r²SCAN+rVV10": -0.71, "RPBE": 0.01}, "agreement_of_the_functionals": {"spread_of_the_barrier": "0.25 eV, or 35% of HSE06's barrier", "all_give_the_reaction_energy_one_sign": true}, "paths": {"HSE06": {"distance_along_it_angstrom": [0.0, 1.04, 1.99, 3.2, 4.48, 5.59, 6.72], "uncorrected_energy_eV": [0.0, 0.12, 0.21, 0.72, -0.28, -0.55, -0.75], "lengths_angstrom": {"Si97–H235": [1.47, 1.47, 1.51, 1.74, 2.33, 2.49, 2.75], "Si97–Cl236": [3.29, 3.34, 3.39, 2.91, 2.16, 2.1, 2.09], "H235–H237": [2.85, 1.87, 1.3, 0.84, 0.74, 0.74, 0.74], "Cl236–H237": [1.35, 1.28, 1.32, 1.79, 2.08, 2.35, 2.9]}}, "r²SCAN": {"distance_along_it_angstrom": [0.0, 1.01, 2.03, 3.26, 4.5, 5.6, 6.82], "uncorrected_energy_eV": [0.0, 0.09, 0.19, 0.69, -0.29, -0.58, -0.8], "lengths_angstrom": {"Si97–H235": [1.47, 1.47, 1.51, 1.74, 2.35, 2.49, 2.76], "Si97–Cl236": [3.3, 3.34, 3.39, 2.89, 2.17, 2.11, 2.09], "O107–Hf172": [2.76, 2.79, 2.87, 3.02, 3.07, 3.12, 3.2], "H235–H237": [2.87, 1.93, 1.26, 0.84, 0.74, 0.74, 0.74], "Cl236–H237": [1.36, 1.29, 1.33, 1.79, 2.07, 2.42, 2.9]}}}, "hydrogen's_vibrations_in_r²SCAN": {"moving_atoms_with_all_others_held": ["H235", "H237"], "harmonic_modes_per_cm": {"start": [607, 715, 793, 953, 1842, 2268], "top": ["303i", 530, 766, 1007, 1345, 2890], "end": [286, 461, 584, 608, 737, 4434]}, "zero_point_energy_to_add_eV": {"barrier": {"H": -0.04, "D": -0.028}, "reverse_barrier": {"H": -0.035, "D": -0.025}, "reaction_energy": {"H": -0.004, "D": -0.003}}}, "rates": {"about": "Estimates as (kT/h) exp(−barrier/kT), with any zero-point term above, and with no entropy or tunnelling. They are for atoms that already lie as at that end, so the supply of a reactant isn't in them. A barrier under 0.15 eV has none, nor has a path with no top between its ends, or an end that is held or that lies over a dip. The isotope ratio is from the harmonic partition functions of the modes above. An error of 0.1 eV is a factor of 18 at 125 °C, and of 6 at 400 °C.", "forward at 125 °C": {"log10_per_second": {"HSE06": 4.3, "HISS": 2.9, "r²SCAN": 4.6, "r²SCAN+rVV10": 4.4, "RPBE": 6.1}, "spread_in_decades": 3.2, "rate_over_that_with_D_for_every_moving_H": 1.5}, "forward at 400 °C": {"log10_per_second": {"HSE06": 8.1, "HISS": 7.2, "r²SCAN": 8.2, "r²SCAN+rVV10": 8.1, "RPBE": 9.1}, "spread_in_decades": 1.9, "rate_over_that_with_D_for_every_moving_H": 1.4}, "reverse at 125 °C": {"log10_per_second": {"HSE06": -5.4, "HISS": -7.3, "r²SCAN": -5.6, "r²SCAN+rVV10": -5.6, "RPBE": -2.8}, "spread_in_decades": 4.5, "rate_over_that_with_D_for_every_moving_H": 2.0}, "reverse at 400 °C": {"log10_per_second": {"HSE06": 2.3, "HISS": 1.2, "r²SCAN": 2.2, "r²SCAN+rVV10": 2.2, "RPBE": 3.8}, "spread_in_decades": 2.6, "rate_over_that_with_D_for_every_moving_H": 1.9}}, "electrons_in_HSE06": {"gap of Si, eV": 1.13, "start": {"iao_charges": {"H235": -0.12, "Cl236": -0.21, "H237": 0.23, "Si97": 0.66}}, "top": {"iao_charges": {"H235": -0.02, "Cl236": -0.47, "H237": 0.13, "Si97": 0.83}}, "end": {"iao_charges": {"H235": 0.02, "Cl236": -0.28, "H237": 0.01, "Si97": 0.81}}}, "ends_in_HSE06": {"start": [{"atom": "H235", "bonds_angstrom": {"Si97": 1.467}}, {"atom": "Cl236", "bonds_angstrom": {"H237": 1.346}}, {"atom": "H237", "bonds_angstrom": {"Cl236": 1.346}}, {"atom": "Si97", "bonds_angstrom": {"H235": 1.467, "O107": 1.663, "Si91": 2.304, "Si94": 2.341}, "bond_angles_degrees": [101.8, 104.4, 105.6, 112.0, 114.0, 118.8]}], "end": [{"atom": "H235", "bonds_angstrom": {"H237": 0.74}}, {"atom": "Cl236", "bonds_angstrom": {"Si97": 2.087}}, {"atom": "H237", "bonds_angstrom": {"H235": 0.74}}, {"atom": "Si97", "bonds_angstrom": {"O107": 1.639, "Cl236": 2.087, "Si94": 2.27, "Si91": 2.308}, "bond_angles_degrees": [101.5, 102.1, 102.5, 110.8, 114.5, 125.6]}]}, "near_atoms_in_HSE06_angstrom": {"start": {"H237": [-2.28, -1.08, 0.53], "H235": [0.27, 0.02, -0.11], "Cl236": [-2.21, 0.2, 0.11], "Si97": [0.72, 0.88, -1.21], "O223": [0.3, 1.25, 2.05], "O170": [-0.32, -1.56, 1.99], "O107": [1.7, 2.01, -0.48], "Si138": [0.43, -0.26, 2.7], "Si91": [1.92, -0.61, -2.49], "O192": [1.92, -0.87, 2.47], "O111": [2.75, -1.94, 0.45], "Si94": [-0.87, 2.1, -2.41], "Hf178": [1.25, -2.93, 1.48], "Hf214": [-1.43, 2.54, 2.21], "O113": [-2.09, 2.98, 0.39], "O115": [-2.56, -2.57, 0.65], "Si100": [3.45, -1.64, -1.0], "O154": [-2.83, 1.33, 2.66], "Si104": [-2.91, -2.7, -0.99], "Hf172": [2.19, 2.88, 2.18], "Hf134": [-1.98, -2.84, 2.6], "Si95": [-3.72, -0.73, -2.15], "Si98": [2.76, 3.22, -0.93], "Hf196": [3.86, -0.7, 2.07], "O220": [3.81, 1.42, 1.83], "O185": [-2.66, -1.11, 3.45], "O105": [4.52, -0.51, -0.28], "O109": [3.06, 3.76, 0.57], "O112": [-4.91, 1.57, 0.3], "Si101": [-5.31, 0.63, -0.99]}, "top, those over 0.1 Å from the start": {"H237": [0.0, 0.0, 0.0], "H235": [0.84, -0.03, -0.02], "Cl236": [-1.78, 0.02, -0.23], "Si97": [0.69, 0.96, -1.45], "O107": [1.66, 2.0, -0.66], "Si94": [-0.97, 2.18, -2.49], "O115": [-2.61, -2.75, 0.71], "O154": [-2.77, 1.21, 2.57], "Si104": [-2.91, -2.64, -0.9], "O109": [2.99, 3.68, 0.57]}, "end, those over 0.1 Å from the start": {"H237": [1.99, 0.05, 0.54], "H235": [2.46, 0.57, 0.3], "Cl236": [-0.77, -0.17, -0.33], "Si97": [0.47, 1.0, -1.55], "O223": [0.41, 1.14, 2.1], "O170": [-0.26, -1.67, 2.08], "O107": [1.34, 2.12, -0.75], "Si138": [0.49, -0.36, 2.78], "O192": [1.98, -1.02, 2.58], "O111": [2.79, -2.05, 0.48], "Si94": [-1.03, 2.27, -2.69], "Hf178": [1.28, -3.04, 1.53], "Hf214": [-1.34, 2.42, 2.15], "O113": [-1.97, 2.8, 0.29], "O154": [-2.67, 1.11, 2.52], "Si104": [-2.91, -2.61, -0.91], "Hf172": [2.23, 2.85, 2.3], "Si98": [2.59, 3.2, -0.99], "O220": [3.87, 1.4, 1.92], "O185": [-2.59, -1.19, 3.48], "O109": [2.91, 3.57, 0.55]}}, "run_times": ["r²SCAN relaxation in our DFT code (234 atoms): 97 s on 16 vCPUs (AMD EPYC).", "r²SCAN single point with a search for lower states in our DFT code, 5 runs (234 to 236 atoms): 191 to 374 s each on 16 vCPUs (AMD EPYC, Intel Xeon, Intel Xeon 6975P-C).", "sketches of the reaction's routes from a model of springs: 5 s on 2 vCPUs (AMD EPYC).", "searches for saddles and their ends with a learned potential, and not DFT (236 atoms): 68 s on one shared H100.", "r²SCAN single point in our DFT code, 3 runs (236 atoms): 52 to 93 s each on 16 vCPUs (AMD EPYC, AMD EPYC 9755).", "r²SCAN relaxation of a reaction's end in our DFT code, 7 runs (234 to 236 atoms): 96 to 299 s each on 16 vCPUs (AMD EPYC, AMD EPYC 9755, Intel Xeon, Intel Xeon Platinum 8488C).", "search of the reaction's routes with the learned potential PET-MAD (236 atoms): 714 s on 16 vCPUs (Intel Xeon).", "r²SCAN elastic band in our DFT code (236 atoms): 1,299 s on 16 vCPUs (AMD EPYC).", "HSE06 relaxation in our DFT code (234 atoms): 419 s on 16 vCPUs (AMD EPYC).", "HSE06 single point with a search for lower states in our DFT code (234 atoms): 46 s on one H200.", "HSE06 relaxation of a reaction's end in our DFT code, 3 runs (234 to 236 atoms): 18 to 19 s each on one H100.", "HSE06 elastic band in our DFT code (236 atoms): 130 s on one H100.", "HSE06 single point with a search for lower states in our DFT code, 4 runs (234 to 236 atoms): 49 to 50 s each on one H100.", "HISS single point with a search for lower states in our DFT code, 5 runs (234 to 236 atoms): 66 to 94 s each on one H100.", "RPBE single point with a search for lower states in our DFT code, 5 runs (234 to 236 atoms): 85 to 192 s each on 16 vCPUs (AMD EPYC, Intel Xeon).", "r²SCAN+rVV10 single point with a search for lower states in our DFT code, 5 runs (234 to 236 atoms): 144 to 262 s each on 16 vCPUs (AMD EPYC, Intel Xeon).", "r²SCAN displacements of hydrogen in our DFT code, 3 runs (236 atoms): 329 to 486 s each on 16 vCPUs (AMD EPYC, Intel Xeon)."]}